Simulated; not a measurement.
{"material": "amorphous Hf₀.₈Ga₀.₂O₁.₉ on InAlAs₂", "family": "amorphous insulators on silicon, germanium and other cubic channels", "design": {"channel": "InAlAs2", "host": "Hf", "guest": "Ga", "share": 0.2, "nitrogen": 0}, "what": "one cell of amorphous Hf₀.₈Ga₀.₂O₁.₉", "formula": "Ga8Hf32O76", "method": "Quenched from the melt with the learned potential PET-MAD, which also gave the vibrations, and relaxed with its cell in r²SCAN (our DFT code). The gap with vibrations is from one snapshot, so its difference from the gap at rest is noisy. A gap is at Γ. It passes over one filled level for every 20 anions, and up to as many empty ones that are spread over fewer than ten atoms. The optical permittivity is from r²SCAN in VASP.", "check_against_measurements": {"summary": "This method failed its check, against internal photoemission from one group on 12 channels and photoemission from seven groups on silicon. Between channels, a change in the insulator's conduction edge over the channel's valence edge was 0.68 eV off (root mean square), where 0.5 was allowed and predicting no change gives 0.70. A change of insulator was 0.69 eV off for electrons, against 0.64, and 0.87 for holes, against 0.92. Without silica, both were about twice as far off as predicting no change. Against internal photoemission, the conduction edges of insulators other than silica lay 0.5 eV too low on silicon, on average, and 0.5 eV too high on germanium. Barriers for holes were 0.7 eV too high on average, and Al₂O₃'s and HfO₂'s on silicon 0.9 to 2.3 eV too high. Nine of the alloy channels weren't compared, SiGe among them. The channel's gap, which the barrier for electrons subtracts, is unchecked, as are the density, the permittivity and the bonds.", "properties": {}}, "caveats": ["By our own rule, a cell is partly crystallised if its cations' strongest Bragg peak is over half a perfect crystal's. Glassy ones have 0.15 to 0.4 of it, and some lie between.", "The hybrid's gaps of these glasses can miss those of real films by about 2 eV either way. Silica's is 9.9 eV against a measured 8.9 (Afanas'ev and Stesmans, 2000)."], "quench_ps": 14.4, "partly_crystallised": false, "density_g_cm3": 8.601, "optical_permittivity_zz": 4.145, "gap_ev": {"r2scan": 4.17, "hse06": 5.249, "dielectric_dependent_pbe0": 5.913, "dielectric_dependent_pbe0_with_vibrations": 5.564}, "cations": {"Ga": {"anions_around": 4.5, "median_bond_angstrom": 1.897}, "Hf": {"anions_around": 6.531, "median_bond_angstrom": 2.118}}, "largest_force_left_ev_angstrom": 0.04, "structure_from_learned_potential": {"lattice_angstrom": [[11.312, 0.0, 0.0], [0.0, 11.312, 0.0], [0.0, 0.0, 11.312]], "sites_fractional": [["O", 0.6602, 0.5339, 0.0], ["Hf", 0.0309, 0.6014, 0.3394], ["O", 0.2311, 0.4671, 0.6006], ["Hf", 0.879, 0.2203, 0.9784], ["Hf", 0.1236, 0.6292, 0.6142], ["O", 0.4133, 0.104, 0.4622], ["O", 0.7468, 0.114, 0.7893], ["Hf", 0.5129, 0.6438, 0.4431], ["Ga", 0.2205, 0.6091, 0.8588], ["O", 0.5196, 0.0921, 0.8216], ["O", 0.2196, 0.6992, 0.1694], ["O", 0.0512, 0.4573, 0.2199], ["O", 0.5662, 0.9237, 0.6599], ["O", 0.6934, 0.6414, 0.4335], ["Hf", 0.2515, 0.1779, 0.3911], ["O", 0.9233, 0.6183, 0.0915], ["O", 0.8431, 0.4147, 0.6456], ["Hf", 0.4918, 0.5021, 0.973], ["O", 0.8577, 0.3865, 0.0931], ["O", 0.1372, 0.9616, 0.3359], ["O", 0.0268, 0.3532, 0.9359], ["Hf", 0.4397, 0.078, 0.6511], ["O", 0.3502, 0.4964, 0.8444], ["Hf", 0.8544, 0.6989, 0.801], ["O", 0.3548, 0.8833, 0.2899], ["O", 0.0224, 0.1338, 0.8878], ["Hf", 0.7286, 0.2713, 0.6888], ["Ga", 0.2978, 0.4674, 0.4555], ["O", 0.5093, 0.6824, 0.2734], ["Hf", 0.4127, 0.7853, 0.6639], ["O", 0.7942, 0.6455, 0.6336], ["Ga", 0.972, 0.4891, 0.007], ["Hf", 0.0598, 0.7351, 0.067], ["O", 0.5471, 0.1127, 0.1563], ["O", 0.0046, 0.7552, 0.2531], ["Hf", 0.2325, 0.9776, 0.1684], ["O", 0.8828, 0.3176, 0.4117], ["O", 0.9411, 0.8038, 0.9325], ["O", 0.2643, 0.6923, 0.7097], ["O", 0.8959, 0.5438, 0.8657], ["Hf", 0.3968, 0.7342, 0.149], ["O", 0.0308, 0.2656, 0.6645], ["Hf", 0.7055, 0.0254, 0.1182], ["O", 0.5524, 0.6868, 0.6231], ["Hf", 0.7018, 0.7885, 0.5748], ["O", 0.8247, 0.8357, 0.4372], ["Hf", 0.1603, 0.2348, 0.992], ["Hf", 0.6832, 0.8094, 0.301], ["O", 0.341, 0.8868, 0.0623], ["O", 0.4594, 0.4816, 0.4875], ["O", 0.6727, 0.3703, 0.5128], ["O", 0.0896, 0.2406, 0.351], ["Hf", 0.7591, 0.5437, 0.1503], ["Hf", 0.9467, 0.9122, 0.3325], ["O", 0.0065, 0.7409, 0.6934], ["O", 0.7765, 0.2072, 0.226], ["O", 0.2149, 0.2716, 0.8189], ["O", 0.9093, 0.0802, 0.3776], ["O", 0.1828, 0.153, 0.5496], ["Hf", 0.8053, 0.5033, 0.4943], ["O", 0.3501, 0.7072, 0.4883], ["O", 0.57, 0.2324, 0.3416], ["O", 0.8565, 0.0416, 0.0138], ["O", 0.103, 0.5307, 0.7673], ["O", 0.6948, 0.1987, 0.0148], ["O", 0.3232, 0.1086, 0.2429], ["O", 0.6458, 0.9288, 0.9829], ["O", 0.0179, 0.2068, 0.1119], ["O", 0.0214, 0.0246, 0.6043], ["Hf", 0.4944, 0.0313, 0.3049], ["Hf", 0.2231, 0.4977, 0.1596], ["Hf", 0.6151, 0.2834, 0.168], ["O", 0.6946, 0.7577, 0.8475], ["O", 0.816, 0.9159, 0.2151], ["O", 0.1151, 0.7407, 0.4649], ["O", 0.389, 0.5413, 0.1135], ["O", 0.595, 0.1712, 0.586], ["O", 0.7083, 0.7153, 0.1444], ["Ga", 0.9775, 0.8999, 0.6891], ["Hf", 0.7403, 0.1755, 0.4122], ["Hf", 0.2536, 0.8492, 0.4346], ["Hf", 0.5035, 0.3019, 0.4953], ["O", 0.0783, 0.9178, 0.0865], ["O", 0.8113, 0.8813, 0.7019], ["O", 0.4892, 0.6962, 0.9995], ["O", 0.3952, 0.2695, 0.6439], ["O", 0.1322, 0.5572, 0.0106], ["O", 0.4094, 0.8521, 0.8234], ["O", 0.0919, 0.9463, 0.8111], ["O", 0.2131, 0.54, 0.3419], ["O", 0.5056, 0.329, 0.0224], ["O", 0.2327, 0.072, 0.0064], ["O", 0.8609, 0.5405, 0.318], ["Hf", 0.9736, 0.4015, 0.7626], ["Ga", 0.6386, 0.7588, 0.9992], ["Ga", 0.3025, 0.3779, 0.7277], ["Hf", 0.9516, 0.3084, 0.2447], ["O", 0.5743, 0.8282, 0.4432], ["O", 0.2437, 0.3368, 0.1026], ["O", 0.9945, 0.5463, 0.507], ["O", 0.8244, 0.1682, 0.5688], ["O", 0.3403, 0.3242, 0.3919], ["O", 0.2919, 0.0513, 0.7589], ["O", 0.5963, 0.3407, 0.7895], ["Hf", 0.6638, 0.9678, 0.8064], ["Ga", 0.5729, 0.2274, 0.9004], ["O", 0.1907, 0.7558, 0.9291], ["O", 0.5723, 0.8993, 0.1975], ["Ga", 0.9889, 0.9681, 0.9518], ["Hf", 0.1318, 0.121, 0.7292], ["Hf", 0.9937, 0.1843, 0.5046], ["Hf", 0.2692, 0.9182, 0.8948], ["O", 0.8373, 0.3084, 0.8341], ["O", 0.6422, 0.4426, 0.2318], ["O", 0.3341, 0.9214, 0.5742], ["O", 0.6653, 0.0228, 0.3607]]}, "structure_after_r2scan": {"lattice_angstrom": [[11.314, -0.041, -0.201], [-0.041, 11.25, -0.042], [-0.201, -0.042, 11.357]], "sites_fractional": [["O", 0.6578, 0.5503, 0.9914], ["Hf", 0.029, 0.6032, 0.3394], ["O", 0.2318, 0.467, 0.6031], ["Hf", 0.8768, 0.2186, 0.9761], ["Hf", 0.1241, 0.6305, 0.6149], ["O", 0.4108, 0.103, 0.4615], ["O", 0.7528, 0.1094, 0.7906], ["Hf", 0.5149, 0.6385, 0.4447], ["Ga", 0.2207, 0.6116, 0.8599], ["O", 0.524, 0.089, 0.8217], ["O", 0.2238, 0.7076, 0.172], ["O", 0.0505, 0.4598, 0.2187], ["O", 0.5664, 0.9206, 0.6622], ["O", 0.6943, 0.6332, 0.4358], ["Hf", 0.2423, 0.1656, 0.3923], ["O", 0.9235, 0.6219, 0.0905], ["O", 0.842, 0.4113, 0.6444], ["Hf", 0.4859, 0.5079, 0.9804], ["O", 0.8563, 0.3875, 0.0892], ["O", 0.144, 0.973, 0.3407], ["O", 0.0279, 0.354, 0.9383], ["Hf", 0.4385, 0.0764, 0.6529], ["O", 0.3495, 0.4978, 0.8491], ["Hf", 0.8579, 0.6976, 0.8], ["O", 0.3561, 0.8867, 0.2911], ["O", 0.0197, 0.1327, 0.89], ["Hf", 0.7298, 0.2642, 0.688], ["Ga", 0.2937, 0.461, 0.4587], ["O", 0.5131, 0.6835, 0.2767], ["Hf", 0.4181, 0.7827, 0.6646], ["O", 0.7996, 0.6419, 0.634], ["Ga", 0.9725, 0.4894, 0.0103], ["Hf", 0.0609, 0.7382, 0.0683], ["O", 0.5451, 0.1083, 0.1477], ["O", 0.0092, 0.7599, 0.2549], ["Hf", 0.2334, 0.9784, 0.1666], ["O", 0.8839, 0.3225, 0.4132], ["O", 0.9448, 0.806, 0.9305], ["O", 0.2682, 0.692, 0.7109], ["O", 0.8982, 0.5437, 0.8665], ["Hf", 0.4029, 0.7427, 0.1509], ["O", 0.0291, 0.2639, 0.6695], ["Hf", 0.7028, 0.0208, 0.1141], ["O", 0.5568, 0.6835, 0.6228], ["Hf", 0.7067, 0.7845, 0.5755], ["O", 0.8275, 0.8338, 0.4375], ["Hf", 0.1602, 0.2376, 0.9955], ["Hf", 0.6786, 0.8102, 0.3022], ["O", 0.3442, 0.8934, 0.0628], ["O", 0.458, 0.4758, 0.4848], ["O", 0.6729, 0.3589, 0.5], ["O", 0.0857, 0.2427, 0.3546], ["Hf", 0.7604, 0.5445, 0.1474], ["Hf", 0.9445, 0.9144, 0.3359], ["O", 0.0093, 0.74, 0.695], ["O", 0.7728, 0.2137, 0.227], ["O", 0.2163, 0.2724, 0.8243], ["O", 0.9082, 0.0837, 0.3751], ["O", 0.1801, 0.1531, 0.5531], ["Hf", 0.8074, 0.4957, 0.4914], ["O", 0.3563, 0.7089, 0.4884], ["O", 0.5601, 0.2296, 0.3344], ["O", 0.8546, 0.0397, 0.0148], ["O", 0.103, 0.5314, 0.7671], ["O", 0.6931, 0.1983, 0.0133], ["O", 0.321, 0.1136, 0.2407], ["O", 0.6453, 0.919, 0.9829], ["O", 0.0173, 0.21, 0.1138], ["O", 0.0191, 0.0235, 0.6033], ["Hf", 0.4922, 0.0372, 0.3006], ["Hf", 0.2239, 0.5033, 0.164], ["Hf", 0.6097, 0.2798, 0.1628], ["O", 0.6983, 0.7575, 0.8432], ["O", 0.8124, 0.9167, 0.2178], ["O", 0.1176, 0.7432, 0.4681], ["O", 0.3886, 0.5464, 0.119], ["O", 0.5908, 0.1683, 0.5877], ["O", 0.7079, 0.7152, 0.1477], ["Ga", 0.9797, 0.8992, 0.6896], ["Hf", 0.7376, 0.1809, 0.4086], ["Hf", 0.2576, 0.8487, 0.4338], ["Hf", 0.4976, 0.2945, 0.4929], ["O", 0.0754, 0.9214, 0.0898], ["O", 0.8148, 0.8799, 0.7031], ["O", 0.4854, 0.6998, 0.0003], ["O", 0.3924, 0.2674, 0.645], ["O", 0.1319, 0.5606, 0.0138], ["O", 0.4131, 0.8536, 0.8229], ["O", 0.0952, 0.9481, 0.8117], ["O", 0.2125, 0.5431, 0.3462], ["O", 0.5054, 0.3307, 0.0132], ["O", 0.2299, 0.0732, 0.0065], ["O", 0.8591, 0.5394, 0.3129], ["Hf", 0.9732, 0.4017, 0.7651], ["Ga", 0.6424, 0.7432, 0.993], ["Ga", 0.3022, 0.3752, 0.7295], ["Hf", 0.9502, 0.3096, 0.2449], ["O", 0.5801, 0.8249, 0.4463], ["O", 0.2455, 0.3422, 0.1062], ["O", 0.9948, 0.546, 0.5044], ["O", 0.8229, 0.1659, 0.5646], ["O", 0.3299, 0.3166, 0.3957], ["O", 0.2937, 0.054, 0.7608], ["O", 0.5987, 0.3358, 0.7803], ["Hf", 0.6659, 0.9631, 0.8088], ["Ga", 0.5726, 0.2303, 0.895], ["O", 0.1936, 0.7578, 0.9304], ["O", 0.5647, 0.8967, 0.1974], ["Ga", 0.9894, 0.9715, 0.952], ["Hf", 0.1327, 0.1203, 0.7311], ["Hf", 0.9925, 0.1869, 0.5065], ["Hf", 0.2748, 0.9196, 0.8941], ["O", 0.8372, 0.3095, 0.8338], ["O", 0.6363, 0.4449, 0.2151], ["O", 0.3343, 0.9206, 0.5774], ["O", 0.6628, 0.0241, 0.359]]}, "run_times": ["r²SCAN and HSE06 on the channel's crystal in our DFT code (8 atoms): 322 s on 16 vCPUs (Intel Xeon).", "melt, quench and vibrations of the glass with PET-MAD, 6 runs (116 atoms): 2,748 to 3,529 s each on 4 vCPUs (AMD EPYC).", "r²SCAN relaxation of the glass in our DFT code, 6 runs (116 atoms): 183 to 1,103 s each on 16 vCPUs (AMD EPYC).", "levels of the glass in our DFT code, once with HSE06 and twice with dielectric-dependent PBE0, 6 runs (116 atoms): 951 to 1,694 s each on 16 vCPUs (AMD EPYC).", "melt and quench of the insulator on the channel with PET-MAD, 10 runs (245 atoms): 1,240 to 1,692 s each on 16 vCPUs (AMD EPYC).", "r²SCAN relaxation of the stack in our DFT code, 10 runs (245 atoms): 242 to 1,433 s each on 16 vCPUs (AMD EPYC, Intel Xeon)."]}